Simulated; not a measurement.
{"formula": "C2H9Ag2N2S3Sb", "space_group": "Pc", "property": "refractive index and optical absorption", "method": {"name": "r²SCAN+rVV10 by independent particles, moved to HSE06's gap, without excitons, local fields, phonons or spin–orbit coupling", "program": "dft", "known_error": "In our tests on 54 crystals with direct gaps over 1.2 eV, it missed the refractive index measured below the gap by 3% on average, while Abbe numbers were about a quarter too high, and absorption near the edge was often only half the measured."}, "notes": ["Local fields would lower the index and the absorption most for light polarised perpendicular to its layers. In our tests on four layered semiconductors, that index less the one within the layers was 0.2 to 0.6 too high, so a large birefringence may be half the real one, and a small one many times too small or of the wrong sign. If p, d or f levels of Sb form a band edge, spin–orbit coupling mixes them, which can brighten a weak or forbidden transition, though not one that parity forbids.", "The onsets share the error of HSE06's gap. In our tests on 80 compounds of Cu or Ag, HSE06 missed the measured gap by 0.35 eV on average, and was usually too narrow.", "Coordinates of k are in the reciprocal axes of the conventional cell.", "The remaining notes are on the crystal's structure and ground state.", "r²SCAN+rVV10 puts Cu's and Ag's filled d levels too high, so such a compound's gap is typically 0.6 to 1.1 eV too narrow, and can close."], "caution": "Some of these results are doubtful; see the notes after them.", "values": {"refractive_index_at_long_wavelengths": 2.25, "electronic_permittivity": 5.07, "refractive_index_at_589_nm": 2.39, "refractive_index_at_589_nm_by_polarisation": {"along b": 2.33, "at 15° from c": 2.39, "at 45° from a": 2.45}, "birefringence_at_long_wavelengths": 0.091, "birefringence_at_589_nm": 0.122, "abbe_number": 11, "onset_of_direct_absorption_at_1_per_μm_eV": 3.22, "onset_above_band_gap_eV": 0.12, "onset_of_direct_absorption_at_10_per_μm_eV": 3.3, "direct_absorption_at_589_nm_per_μm": 0, "efficiency_of_an_ideal_solar_cell_0.5_μm_thick_by_direct_absorption_percent": 2.6}, "structure": {"cell": {"a": 6.103, "b": 11.89, "c": 7.395, "beta": 119.11}, "sites": [["Ag", "2a", 0, 0.1046, 0], ["Ag", "2a", 0.4094, 0.115, 0.91], ["Sb", "2a", 0.5943, 0.1062, 0.4942], ["C", "2a", 0.1471, 0.4829, 0.7966], ["C", "2a", 0.9059, 0.4496, 0.1853], ["N", "2a", 0.1093, 0.3721, 0.7015], ["N", "2a", 0.9395, 0.339, 0.2863], ["H", "2a", 0.0692, 0.2913, 0.2686], ["H", "2a", 0.2054, 0.478, 0.9621], ["H", "2a", 0.275, 0.3296, 0.7595], ["H", "2a", 0.2967, 0.4729, 0.2844], ["H", "2a", 0.7518, 0.4935, 0.191], ["H", "2a", 0.7739, 0.2944, 0.2274], ["H", "2a", 0.8529, 0.4362, 0.023], ["H", "2a", 0.9948, 0.3248, 0.7364], ["H", "2a", 1.0049, 0.3509, 0.4496], ["S", "2a", 0.0155, 0.1004, 0.5368], ["S", "2a", 0.3906, 0.2323, 0.1961], ["S", "2a", 0.6533, 0.2365, 0.7694]], "relaxed_in": "r²SCAN+rVV10", "starting_structure": "a measured one from the Crystallography Open Database"}, "ground_state": {"method": "r²SCAN+rVV10", "program": "dft", "energy_above_hull_meV_per_atom": 50, "magnetic_order": "none"}, "notes_on_the_results": {"notes": ["Every transition is moved up by 0.66 eV, which makes the least direct gap 3.19 eV, as in HSE06. The band gap in HSE06 is 3.10 eV, and without phonons nothing is absorbed between the two.", "The transition across r²SCAN+rVV10's least direct gap, at a point near k = (0.55, 0.03, −0.36), is weak: its Kane energy 2|p|²/m is 0.06 eV, as a mean over polarisations. The first transition at that point whose mean Kane energy is 1 eV or more lies 0.77 eV higher.", "The polarisations' onsets lie close together: their spread, from where one reaches 1 per μm to where all do, is 0.05 eV.", "Up to 10 eV, the mean ε₂, smoothed, has peaks of 5.5 at 4.6 eV, 5.1 at 5.9 eV and 5.5 at 7.8 eV.", "Sunlight (AM1.5G) offers 1.3 mA/cm² above the band gap of 3.10 eV, of which a film 500 nm thick on a mirror, with no reflection at its front, absorbs 1.0 by direct transitions. With only the radiative loss of a perfect absorber with that gap, a film's efficiency would be 2.6%.", "Spin–orbit coupling, which is left out, narrows the least direct gap by 0.06 eV, and may move the onsets by as much."]}, "run_times": {"this_property": ["HSE06 single point with band energies (38 atoms, 24 k-points, bands at 11 k-points): 2.4 min on 16 vCPUs (AMD EPYC).", "r²SCAN+rVV10 single point with independent-particle optics, 2 runs (38 atoms, 40 k-points): 30 s (1 k-point for the optics, 57 empty bands) and 17 min (105 empty bands) on 16 vCPUs (AMD EPYC).", "Together these used 5.4 vCPU-hours."]}}